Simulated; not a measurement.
{"formula": "Cs2HgBr4", "space_group": "Pnma", "property": "electric field gradients and quadrupole couplings", "method": {"name": "r²SCAN+rVV10", "program": "dft", "known_error": "These runs use's own PAW data, which differ from the ground state's."}, "notes": ["The gradients are for atoms at rest. Vzz is the tensor's principal value of largest size. A coupling is the size of eQVzz/h, for the isotope's tabulated quadrupole moment Q (Stone, IAEA, INDC(NDS)-0833, 2021). A site's number counts its element's sites in the structure's order.", "Spin–orbit coupling is left out, which can move the gradients at and beside Hg. In our tests it moved some heavy elements' by next to nothing, and Bi's in Bi₂Se₃ by over half.", "We haven't compared a gradient at Hg with measurement, so the known error doesn't cover it.", "The remaining notes are on the crystal's structure and ground state.", "The gap of a halide in r²SCAN+rVV10 is typically 25 to 35% too narrow, by our tests."], "caution": "Some of these results are doubtful; see the notes after them.", "values": {"sites": {"Cs1": {"Vzz_1e21_V_per_m2": -4.56, "asymmetry": 0.75, "isotope": "133Cs", "quadrupole_coupling_size_MHz": 0.379, "highest_NQR_line_MHz": 0.076}, "Cs2": {"Vzz_1e21_V_per_m2": 2.54, "asymmetry": 0.36, "isotope": "133Cs", "quadrupole_coupling_size_MHz": 0.211, "highest_NQR_line_MHz": 0.045}, "Hg": {"Vzz_1e21_V_per_m2": 6.47, "asymmetry": 0.85, "Vzz_axis": "at 84° to its shortest bond (to Br)", "isotope": "201Hg", "quadrupole_coupling_size_MHz": 60.6, "highest_NQR_line_MHz": 33.7}, "Br1": {"Vzz_1e21_V_per_m2": 32.7, "asymmetry": 0.04, "isotope": "79Br", "quadrupole_coupling_size_MHz": 244, "highest_NQR_line_MHz": 122}, "Br2": {"Vzz_1e21_V_per_m2": 27.8, "asymmetry": 0.08, "isotope": "79Br", "quadrupole_coupling_size_MHz": 208, "highest_NQR_line_MHz": 104}, "Br3": {"Vzz_1e21_V_per_m2": 28.0, "asymmetry": 0.04, "isotope": "79Br", "quadrupole_coupling_size_MHz": 209, "highest_NQR_line_MHz": 104}}}, "structure": {"cell": {"a": 10.275, "b": 7.819, "c": 13.662}, "sites": [["Cs", "4c", 0.0195, 0.25, 0.1653], ["Cs", "4c", 0.3864, 0.25, 0.9122], ["Hg", "4c", 0.2827, 0.25, 0.5775], ["Br", "4c", 0.0334, 0.25, 0.8977], ["Br", "4c", 0.1776, 0.25, 0.4005], ["Br", "8d", 0.1714, 0.52, 0.6552]], "relaxed_in": "r²SCAN+rVV10", "starting_structure": "a measured one from the Crystallography Open Database"}, "ground_state": {"method": "r²SCAN+rVV10", "program": "dft", "energy_above_hull_meV_per_atom": 5, "magnetic_order": "none"}, "notes_on_the_results": {"notes": ["Where the asymmetry is near 1, Vzz's sign and axis say little."]}, "run_times": {"this_property": ["r²SCAN+rVV10 single point with electric field gradients (28 atoms, 36 k-points): 70 s on 4 vCPUs (Intel Xeon)."]}}